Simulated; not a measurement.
{"formula": "MnO", "space_group": "Fm-3m", "property": "relaxed structure and ground state", "method": {"name": "BLYP", "program": "dft", "in_general": "The crystal is relaxed with density functional theory in a plane-wave PAW code, using BLYP, a GGA functional, with spin. DFT starts from a learned potential's guess (PET-MAD or PET-OMat) where that lies near the starting structure, and from the starting structure too where the guess goes far. A few collinear magnetic orders are tried wherever a moment survives, and the relaxation keeps the starting symmetry unless such an order lowers it. All this is at 0 K, for perfectly ordered crystals, without zero-point energy, spin–orbit coupling, a Hubbard U or long-range dispersion forces."}, "values": {"volume_Å3_per_atom": 11.28, "density_g_per_cm3": 5.22, "formation_energy_eV_per_atom": -1.384, "band_gap_eV": 0.99, "least_direct_gap_eV": 1.37, "magnetic_order": "antiferromagnetic", "net_spin_moment_μB_per_formula_unit": 0.0, "largest_atomic_spin_moment_μB": 4.07}, "structure": {"cell": {"a": 4.485}, "sites": [["Mn", "4a", 0, 0, 0], ["O", "4b", 0.5, 0.5, 0.5]], "relaxed_in": "BLYP", "starting_structure": "a measured one from the Crystallography Open Database", "before_relaxation": {"space_group": "Fm-3m", "cell": {"a": 4.446}, "sites": [["Mn", "4a", 0, 0, 0], ["O", "4b", 0.5, 0.5, 0.5]]}}, "measured": ["Measured at an unlisted temperature: a = 4.446 Å (Zhang, Physics and Chemistry of Minerals, 1999; COD 9006658). The relaxed volume is 2.6% larger."], "notes_on_the_results": {"notes": ["Relaxed MnO: space group Fm-3m, 2 atoms in the primitive cell, 11.28 Å³ per atom, 5.22 g/cm³", "Neighbours: Mn has 6 O at 2.24 Å [MnO₆ octahedron]. O has 6 Mn at 2.24 Å. The shortest Mn–Mn distance is 3.17 Å.", "Formation energy: −1.384 eV per atom, from α-Mn (space group I-43m, taken as ferrimagnetic, unlike the real metal) and O₂ molecules.", "Magnetism: antiferromagnetic, with no net moment. Spins are opposed in half of the Mn–Mn pairs at 3.17 Å and in all at 4.49 Å. The spins form alternating (111) layers, 2.6 Å apart. The pairs that O bridges at over 140° are Mn–O–Mn at 4.49 Å (180°), all opposed. The moments within atomic spheres, whose radii are about 0.4 of each atom's shortest bond and so grow with it, are Mn ±4.07 μB.", "This is the lowest state found from six collinear starts. On the structure relaxed from parallel spins, rougher runs with fewer k-points give the states these energies in meV per Mn, by the share of Mn–Mn pairs that are opposed: this order (half at 3.18 Å and all at 4.50 Å), −157; 2/3 at 3.18 Å and 1/3 at 4.50 Å, −116; 1/4 at 3.18 Å and half at 4.50 Å, −73; 1/3 at 3.18 Å and 1/3 at 4.50 Å, −73; parallel, 0. With each relaxed and with the full k-points, this state lies 167 meV per Mn below parallel spins. The list leaves out further states, from −72 up. In the list, the states at −116 and 0 are metals.", "This order strains the crystal by up to 2.4%, which is averaged out in the structure above.", "Band gap (BLYP): 0.99 eV, indirect. The least direct gap is 1.37 eV. That is in the zone of the magnetic cell, which is twice as large as the crystal's primitive cell and folds its bands."]}, "run_times": {"this_calculation": ["BLYP single point, 10 runs (spin-polarised): from 1 s (2 atoms, 7×7×7 k-mesh) to 8 s (8 atoms, 256 k-points, light settings) on 4 vCPUs (Intel Xeon), summing to 44 s.", "BLYP relaxation, 3 runs (spin-polarised): from 10 s (2 atoms, 16×16×16 k-mesh, 6 steps) to 39 s (4 atoms, 500 k-points, 5 steps) on 4 vCPUs (Intel Xeon), summing to 59 s.", "BLYP single point with band energies, 3 runs (4 atoms, 864 k-points, spin-polarised): from 3 s (bands at 29 k-points) to 6 s (bands at 300 k-points) on 4 vCPUs (Intel Xeon), summing to 12 s.", "Together these used 7.7 vCPU-minutes."]}}